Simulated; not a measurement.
{"formula": "Ti3CSb", "space_group": "Cmcm", "property": "optical response and colour of a metal", "method": {"name": "r²SCAN", "program": "dft", "known_error": "In our tests on 21 metals, its reflectance near 633 nm missed the measured one by 4 percentage points in the median, but by 19 to 28 in copper, TiN and AuAl₂, and in an earlier test by 38 in VN."}, "notes": ["The spectrum is that of independent particles, without local fields or spin–orbit coupling. The free electrons' damping isn't calculated, but taken as 0.1 eV. The transitions between bands are smeared by 0.1 eV, and their lifetimes, which would smooth peaks and dips, are left out.", "A reflectance is a flat surface's at normal incidence, and the colour is that of its mirror reflection in daylight. They and ε are means over polarisations. The film is free-standing and has that mean ε, and the sunlight is AM1.5G. The sphere is far smaller than the wavelength, and a value for a range is a mean over photon energy.", "The lowest plasmon is taken as the first energy at which ε₁ rises through zero with an ε₂ under 2, or under 5 if that zero is sharp. The strongest peak of energy loss can lie far higher. Over 8 eV ε₁ often grazes zero, so the plasmon can be many eV wide, and another zero could have counted. Its energy hasn't been tested against measurement."], "values": {"unscreened_plasma_energy_of_free_electrons_eV": 2.95, "least_unscreened_plasma_energy_over_polarisations_eV": 2.31, "polarisation_of_plasmon_and_onset": "along a", "lowest_plasmon_eV": 18.84, "interband_onset_eV": null, "reflectance_percent": {"450 nm": 41, "550 nm": 45, "633 nm": 48, "650 nm": 49}, "permittivity_at_633_nm": {"ε1": 1.4, "ε2": 15}, "interband_ε2": {"0.5 eV": 54, "0.75 eV": 43, "1 eV": 32, "1.25 eV": 27, "1.5 eV": 21, "2 eV": 15, "3 eV": 13, "5 eV": 12}, "colour_CIELAB": {"L*": 73, "a*": 1, "b*": 4, "C*": 4}, "sunlight_absorbed_by_an_opaque_piece_percent": 48, "daylight_through_a_10_nm_film_percent": 31, "width_of_hyperbolic_range_eV": 0.0, "absorption_of_a_small_sphere_in_water_um2_per_um3": {"400 to 700 nm": 15, "700 to 1350 nm": 5.9}, "mean_interband_ε2_from_800_to_2500_nm": 34}, "structure": {"cell": {"a": 3.292, "b": 11.114, "c": 8.353}, "sites": [["Ti", "4c", 0, 0.0393, 0.25], ["Ti", "8f", 0, 0.3811, 0.0441], ["C", "4a", 0, 0, 0], ["Sb", "4c", 0, 0.746, 0.25]], "relaxed_in": "r²SCAN", "starting_structure": "a calculated one from the Alexandria database"}, "ground_state": {"method": "r²SCAN", "program": "dft", "energy_above_hull_meV_per_atom": 0, "magnetic_order": "none"}, "notes_on_the_results": {"notes": ["The free electrons' plasma energy is 2.95 eV (3.6 along a, 2.3 along b and 2.8 along c). The plasmon is given for light polarised along a, where the crystal conducts best. That polarisation's ε₁ first rises through zero at 1.68 eV, but with an ε₂ of 16 that is too damped to count as a plasmon. The lowest zero that is sharp, or has little loss, is the plasmon at 18.84 eV.", "For light polarised along a, the ε₂ of the transitions between bands is already over 1 at 0.3 eV, the lowest energy that is looked at, so no onset is given. A clear window, in which it stays under 1 just above the plasmon, is looked for only where the plasmon lies under 5 eV.", "At 633 nm, depending on the polarisation, it reflects 47% along a, 47% along b and 49% along c, a contrast of 2 points.", "The absorption of a small sphere of it in water has no strong, clear peak between 0.5 and 5 eV, but rises to 40 μm² per μm³ by 5 eV. The sphere's plasmon needs ε₁ near −3.5 and a small ε₂.", "From 0.60 eV to 1.68 eV, ε₁ is negative for one polarisation and positive for another, and that is the widest of several such stretches. But to count as hyperbolic it has to be larger in size than ε₂ in both, and no such range is 0.05 eV wide. Within that stretch it comes nearest at 0.96 eV, where ε is −13 + 37i along a, −1.4 + 35i along b and 12 + 29i along c."]}, "run_times": {"this_property": ["r²SCAN single point with independent-particle optics (10 atoms, 432 k-points, 77 empty bands, k·p interpolation between the k-points): 48 min on 4 vCPUs (AMD EPYC)."]}}